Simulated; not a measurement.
{"formula": "Ca(BF4)2", "space_group": "C2/m", "property": "band gap", "method": {"name": "HSE06, without phonons or spin–orbit coupling, but for the values that name the coupling", "program": "dft"}, "notes": ["HSE06's band edges were sought on its k-mesh, at points where the ground state's bands lie at or near their edges, and where its own levels pointed to a narrower gap. So a place that symmetry doesn't fix is usually taken from those bands, and is only rough.", "Coordinates of k are in the reciprocal axes of the conventional cell."], "caution": "The crystal's structure or ground state is in some doubt; see the notes after the results.", "structure": {"cell": {"a": 9.663, "b": 5.585, "c": 5.239, "beta": 90.28}, "sites": [["Ca", "2a", 0, 0, 0], ["B", "4i", 0.3304, 0, 0.3261], ["F", "4i", 0.1886, 0, 0.2557], ["F", "4i", 0.3454, 0, 0.5837], ["F", "8j", 0.1079, 0.295, 0.7844]], "relaxed_in": "r²SCAN", "starting_structure": "a guess, made by putting other elements into another crystal's structure, and relaxing or resizing it with learned potentials"}, "values": {"band_gap_eV": 10.32, "gap_type": "indirect", "valence_top_at": "near k = (0.67, 0, 0.11)", "conduction_bottom_at": "Γ", "least_direct_gap_eV": 10.35, "least_direct_gap_at": "Γ", "band_gap_with_spin_orbit_eV": 10.32}, "ground_state": {"method": "r²SCAN", "program": "dft", "energy_above_hull_meV_per_atom": 37, "band_gap_eV": 8.85, "magnetic_order": "none"}, "notes_on_the_results": {"notes": ["Spin–orbit coupling doesn't change the gap in r²SCAN on this structure, and so is taken not to change HSE06's.", "The remaining notes are on the crystal's structure and ground state.", "The crystal's relaxation moved far from the starting structure.", "The crystal lies 37 meV per atom above another structure of this formula, in space group Pbca."], "on_the_method": {"known_error": "In our tests on 19 halides to which it gave over 6 eV, HSE06 was 2 eV narrower than the measured gap on average."}}, "run_times": {"this_property": ["HSE06 single point with band energies (11 atoms, 36 k-points, bands at 5 k-points): 11 s on 16 vCPUs (AMD EPYC).", "r²SCAN+SOC single point with band energies (11 atoms, 64 k-points, with a search for the band edges over many further k-points): 12 s on 16 vCPUs (AMD EPYC).", "Together these used 6.1 vCPU-minutes.", "Of these, the runs added for a study of the band edges with spin–orbit coupling (methods run: r²SCAN+SOC) used 3.2 vCPU-minutes.", "A calculation may also rest on runs that weren't added for it."]}}